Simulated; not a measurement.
{"material": "GaN with Ca on 18.8% of the cation sites and compensating vacancies on 6.25% of the N sites, stress-free", "wanted": "its permittivity, stiffness and piezoelectric constants", "series": ["Wurtzites with 9 Ca on cation sites and 3 anion vacancies, in a cell of 48 formula units, stress-free: the host changes", "GaN with 9 X on cation sites and 3 anion vacancies, in a cell of 48 formula units, stress-free: the element X changes", "GaN with 3n Ca on cation sites and n anion vacancies, in a cell of 48 formula units, stress-free: the number n changes"], "method": "Plane-wave PAW DFT in our DFT code, at 0 K, in a neutral periodic cell of 48 formula units, Ga39Ca9N45, with a smooth cutoff centred at 570 eV (510 in HSE06). Structures were searched with the learned potential PET-MAD, and relaxed on the forces of r²SCAN+rVV10. The cations are in one fixed quasi-random arrangement. Vacancies and guest anions are on the lowest sites that a search of the stress-free phase found. The cell's a and c are relaxed, and it keeps its hexagonal shape. Values in r²SCAN, PBEsol, LDA and HSE06 are each relaxed again in that functional, on its own lattice. Gaps are between the last filled and the first empty level on four k-points that include Γ, after a search for lower electronic states. Optical permittivities and Born charges are by perturbation theory, on k-points that our DFT code refines. The ions' harmonic response, the stiffness and the Berry phases are by finite differences on a shifted 2×2×2 k-mesh, and in HSE06 on those four points.", "definitions": "Permittivities are relative and at fixed strain, stiffnesses are at fixed field, and piezoelectric constants are the proper ones. All are those of one domain, with no part from moving walls, hopping defects or a change of phase. Axis 3 is c, from a cation to the anion that it bonds along c, and the tensors are averaged about it. d33f = e33/C33 and e31f = e31 − e33·C13/C33 are a clamped film's, kt² = e33²/(e33² + ε₀·ε33·C33), and the sound speed is the longitudinal one at open circuit. The effective polar frequency is that at which one vibration with all the Born charges' strength would give the ions' part of the permittivity. The shifts are means along axis 3, for a field or a strain along it, and linearity is tested only there. Coordinations are Hoppe's effective ones.", "known_errors": ["Mean errors of r²SCAN+rVV10 against measurements at room temperature, with marks that were set beforehand: undoped wurtzites' stiffness, 5% on 15 values (mark 10%); undoped wurtzites' piezoelectric constants, 17% on 6 values (mark 20%); undoped wurtzites' static permittivity, 8% on 5 values (mark 15%); d33 in wurtzite alloys other than AlScN, 57% on 4 values (mark 30%), which misses; their gain in d33, 37% on 6 changes with doping (mark 50%); wurtzites' optical permittivity, 12% on 11 values (mark 10%) and 37% on 5 changes with doping (mark 50%), which misses.", "For GaN alone, the sizes were off by these amounts: static permittivity +0 to +1% (2 values); stiffness −2 to +5% (5 values); optical permittivity +1% (1 value).", "Most alloys' measured values are films' or resonators', and laboratories differ by up to about half, so that error may not all be the method's. Strained films, GaN's piezoelectric constants and hosts other than AlN, GaN and ZnO weren't checked against measurements.", "Against denser k-meshes, in three alloys, the semilocal permittivities, stiffnesses and e33 moved by 0.2% at most, and the shears' e by under 2%.", "In 8 polar cells VASP, along our DFT code's patterns of shifts, differed on average by 12.6% in the ions' part of ε33, 1.2% in e33 and 0.3% in C33.", "In 12 nitride alloys, the standard deviation between two or three quasi-random arrangements was 0 to 8% in e33, 1 to 12% in d33f and 0 to 5% in ε33."], "doubts": ["Some of these results are doubtful; see the notes after them."], "phases": {"wurtzite": {"static_permittivity_33": {"r²SCAN+rVV10": 12.45, "r²SCAN": 12.41, "PBEsol": 13.5, "LDA": 13.09, "HSE06": 11.66}, "static_permittivity_11": {"r²SCAN+rVV10": 11.19, "r²SCAN": 11.25, "PBEsol": 12.17, "LDA": 11.71, "HSE06": 10.58}, "optical_permittivity_33": {"r²SCAN+rVV10": 6.2, "r²SCAN": 6.12, "PBEsol": 6.98, "LDA": 6.81, "HSE06": 5.43}, "optical_permittivity_11": {"r²SCAN+rVV10": 6.11, "r²SCAN": 6.04, "PBEsol": 6.87, "LDA": 6.7, "HSE06": 5.38}, "e33_C_per_m2": {"r²SCAN+rVV10": 1.13, "r²SCAN": 1.06, "PBEsol": 1.09, "LDA": 1.16, "HSE06": 1.08}, "e31_C_per_m2": {"r²SCAN+rVV10": -0.47, "r²SCAN": -0.43, "PBEsol": -0.46, "LDA": -0.5, "HSE06": -0.42}, "e15_C_per_m2": {"r²SCAN+rVV10": -0.34, "r²SCAN": -0.32, "PBEsol": -0.33, "LDA": -0.35, "HSE06": -0.33}, "d33_pm_per_V": {"r²SCAN+rVV10": 6.9, "r²SCAN": 6.4, "PBEsol": 7.1, "LDA": 7.2, "HSE06": 6.4}, "d31_pm_per_V": {"r²SCAN+rVV10": -3.1, "r²SCAN": -2.9, "PBEsol": -3.2, "LDA": -3.3, "HSE06": -2.8}, "d15_pm_per_V": {"r²SCAN+rVV10": -5.3, "r²SCAN": -5.0, "PBEsol": -5.5, "LDA": -5.5, "HSE06": -5.0}, "d33f_pm_per_V": {"r²SCAN+rVV10": 4.72, "r²SCAN": 4.45, "PBEsol": 4.85, "LDA": 4.82, "HSE06": 4.51}, "e31f_C_per_m2": {"r²SCAN+rVV10": -0.87, "r²SCAN": -0.79, "PBEsol": -0.85, "LDA": -0.92, "HSE06": -0.79}, "thickness_coupling_kt2_percent": {"r²SCAN+rVV10": 4.6, "r²SCAN": 4.1, "PBEsol": 4.3, "LDA": 4.6, "HSE06": 4.5}, "C33_GPa": {"r²SCAN+rVV10": 239, "r²SCAN": 238, "PBEsol": 225, "LDA": 240, "HSE06": 240}, "C11_GPa": {"r²SCAN+rVV10": 234, "r²SCAN": 232, "PBEsol": 221, "LDA": 236, "HSE06": 236}, "C12_GPa": {"r²SCAN+rVV10": 105, "r²SCAN": 102, "PBEsol": 99, "LDA": 107, "HSE06": 101}, "C13_GPa": {"r²SCAN+rVV10": 85, "r²SCAN": 82, "PBEsol": 80, "LDA": 87, "HSE06": 82}, "C44_GPa": {"r²SCAN+rVV10": 63, "r²SCAN": 64, "PBEsol": 60, "LDA": 63, "HSE06": 66}, "sound_speed_along_c_km_per_s": {"r²SCAN+rVV10": 6.92, "r²SCAN": 6.91, "PBEsol": 6.73, "LDA": 6.85, "HSE06": 6.96}, "gap_eV": {"r²SCAN+rVV10": 0.65, "r²SCAN": 0.7, "PBEsol": 0.42, "LDA": 0.44, "HSE06": 1.47}, "lattice_constants_A": {"r²SCAN+rVV10": [3.278, 5.277], "r²SCAN": [3.287, 5.291], "PBEsol": [3.283, 5.283], "LDA": [3.25, 5.231], "HSE06": [3.29, 5.29]}, "what_explains_them_in_r²SCAN+rVV10": {"c_over_a": 1.61, "mean_u": 0.3891, "least_and_most_buckling_of_a_column_A": [-0.06, 0.96], "volume_per_cation_site_A3": 24.56, "density_g_per_cm3": 5.226, "by_element": {"Ga": {"coordination": 3.8, "bond_A": 1.944, "bader_charge_e": 1.61, "born_charge_11_33_e": [2.59, 2.63], "shift_against_N_pm_per_MV_per_cm": 0.29, "shift_against_N_pm_per_percent_of_strain": 0.84}, "Ca": {"coordination": 3.6, "bond_A": 2.302, "bader_charge_e": 1.45, "born_charge_11_33_e": [2.22, 2.42], "shift_against_N_pm_per_MV_per_cm": 0.56, "shift_against_N_pm_per_percent_of_strain": 2.04}, "N": {"coordination": 3.6, "bond_A": 1.957, "bader_charge_e": -1.68, "born_charge_11_33_e": [-2.69, -2.76]}}, "largest_shear_stress_that_the_held_shape_leaves_GPa": 0.7, "vacancies'_and_guest_anions'_sites": [{"what": "anion vacancy", "bonded_sites": ["Ca", "Ga", "Ga", "Ga"], "nearest_dopant_A": 2.0, "nearest_vacancy_A": 3.2}, {"what": "anion vacancy", "bonded_sites": ["Ca", "Ca", "Ca", "Ga"], "nearest_dopant_A": 2.0, "nearest_vacancy_A": 3.2}, {"what": "anion vacancy", "bonded_sites": ["Ca", "Ca", "Ga", "Ga"], "nearest_dopant_A": 2.0, "nearest_vacancy_A": 5.7}], "effective_polar_frequency_11_33_per_cm": [484, 449], "ions'_part_of_the_permittivity_33": {"linear": 6.25, "between fields of ±1 MV/cm": 6.26}, "with_the_ions_clamped": {"e33_C_per_m2": -0.61, "C33_GPa": 353}, "ions'_part_of_e33_C_per_m2": {"linear": 1.74, "between strains of ±0.5%": 1.74}}}}, "changes": {"from": "GaN, stress-free", "the wurtzite phase's static permittivity along c": {"r²SCAN+rVV10": 1.91, "r²SCAN": 1.78, "PBEsol": 2.31, "LDA": 2.39, "HSE06": 1.38, "methods_agree_on_the_sign": "yes"}, "the wurtzite phase's e33, in C/m²": {"r²SCAN+rVV10": 0.34, "r²SCAN": 0.33, "PBEsol": 0.34, "LDA": 0.35, "HSE06": 0.31, "methods_agree_on_the_sign": "yes"}, "the wurtzite phase's d33 with its plane clamped, in pm/V": {"r²SCAN+rVV10": 2.76, "r²SCAN": 2.63, "PBEsol": 2.89, "LDA": 2.84, "HSE06": 2.59, "methods_agree_on_the_sign": "yes"}, "the wurtzite phase's thickness coupling kt², in %": {"r²SCAN+rVV10": 3.0, "r²SCAN": 2.7, "PBEsol": 2.8, "LDA": 2.9, "HSE06": 2.9, "methods_agree_on_the_sign": "yes"}, "the wurtzite phase's C33, in GPa": {"r²SCAN+rVV10": -165, "r²SCAN": -161, "PBEsol": -157, "LDA": -169, "HSE06": -161, "methods_agree_on_the_sign": "yes"}}, "r²SCAN+rVV10_structure_of_the_wurtzite_phase": {"cell_A": [[9.835, 0.0, 0.0], [0.0, 11.357, 0.0], [0.0, 0.0, 10.554]], "fractional_positions": {"Ga": "0.9991 0.9966 0.0009; 0.1653 0.2452 0.0048; 0.9983 0.1678 0.2507; 0.1483 0.4148 0.2482; 0.9993 0.9980 0.5034; 0.1587 0.2591 0.5017; 0.9968 0.1619 0.7562; 0.1251 0.3958 0.7658; 0.9977 0.5052 0.0033; 0.1575 0.7501 0.0023; 0.0067 0.6773 0.2486; 0.1565 0.9221 0.2564; 0.9990 0.5025 0.5035; 0.1604 0.7485 0.5026; 0.9974 0.6720 0.7541; 0.1598 0.9155 0.7553; 0.5028 0.2414 0.0005; 0.3323 0.1859 0.2548; 0.4999 0.4116 0.1766; 0.5110 0.2178 0.5147; 0.3326 0.1608 0.7599; 0.3157 0.4956 0.0153; 0.4973 0.7184 0.9896; 0.5027 0.9416 0.2588; 0.5062 0.7464 0.5154; 0.5058 0.9246 0.7087; 0.8328 0.2458 0.0046; 0.6766 0.1689 0.2539; 0.6791 0.9945 0.4936; 0.8396 0.2500 0.5107; 0.6739 0.1642 0.7552; 0.8297 0.4158 0.7603; 0.6723 0.5063 0.0031; 0.8467 0.7544 0.0025; 0.8450 0.9240 0.2529; 0.7062 0.5198 0.5310; 0.8415 0.7529 0.5043; 0.6780 0.6770 0.7551; 0.8427 0.9157 0.7513", "Ca": "0.3349 0.9834 0.0190; 0.3230 0.0104 0.4798; 0.4852 0.4082 0.7702; 0.3464 0.6872 0.2414; 0.3589 0.4660 0.4264; 0.3217 0.6583 0.7240; 0.6547 0.9795 0.0062; 0.8235 0.4310 0.2526; 0.6552 0.7095 0.2499", "N": "0.0025 0.0085 0.1879; 0.1609 0.2517 0.1892; 0.0022 0.1647 0.4423; 0.1409 0.4134 0.4348; 0.0015 0.0054 0.6888; 0.1681 0.2489 0.6906; 0.0009 0.1655 0.9404; 0.1600 0.4127 0.9406; 0.0168 0.5187 0.1807; 0.1568 0.7679 0.1836; 0.9969 0.6628 0.4387; 0.1415 0.9038 0.4360; 0.0008 0.5026 0.6943; 0.1422 0.7618 0.6847; 0.9994 0.6626 0.9366; 0.1503 0.9071 0.9355; 0.3274 0.0180 0.2398; 0.5073 0.2423 0.1893; 0.3430 0.2255 0.4359; 0.3346 0.9963 0.7137; 0.5023 0.2273 0.6890; 0.3333 0.1796 0.9404; 0.4945 0.4168 0.9794; 0.3243 0.4815 0.2036; 0.4914 0.8281 0.1177; 0.3384 0.6636 0.4792; 0.5209 0.9031 0.4415; 0.5177 0.7614 0.7049; 0.3248 0.6535 0.9525; 0.6762 0.0065 0.2173; 0.8361 0.2405 0.1865; 0.6766 0.1668 0.4446; 0.8305 0.4141 0.4677; 0.6775 0.0018 0.6889; 0.8370 0.2512 0.6976; 0.6670 0.1763 0.9355; 0.8342 0.4167 0.9470; 0.6359 0.5245 0.1819; 0.8551 0.7664 0.1834; 0.6714 0.6664 0.4633; 0.8398 0.9147 0.4419; 0.6726 0.5086 0.7057; 0.8383 0.7530 0.6901; 0.6758 0.6691 0.9394; 0.8473 0.9101 0.9317"}}, "notes_on_the_results": {"doubts": ["In PBEsol and LDA the wurtzite phase's gap is under 0.6 eV, where a functional's error in the gap can weigh heavily on the responses."]}, "run_times": ["one phase's search with PET-MAD, and its r²SCAN+rVV10 relaxations in our DFT code, 2 runs (93 atoms): 480 to 1,947 s each on 8 vCPUs (AMD EPYC, Intel Xeon).", "r²SCAN+rVV10 relaxations and responses to fields and strains, for 1 phase, in our DFT code (93 atoms): 10,709 s on 16 vCPUs (Intel Xeon).", "the phases relaxed again in r²SCAN, in our DFT code, with steps from PET-MAD (93 atoms): 229 s on 8 vCPUs (Intel Xeon).", "r²SCAN relaxations and responses to fields and strains, for 1 phase, in our DFT code (93 atoms): 9,059 s on 16 vCPUs (Intel Xeon).", "the phases relaxed again in PBEsol, in our DFT code, with steps from PET-MAD (93 atoms): 42 s on 8 vCPUs (AMD EPYC).", "PBEsol relaxations and responses to fields and strains, for 1 phase, in our DFT code (93 atoms): 3,143 s on 16 vCPUs (AMD EPYC).", "the phases relaxed again in LDA, in our DFT code, with steps from PET-MAD (93 atoms): 81 s on 8 vCPUs (AMD EPYC).", "LDA relaxations and responses to fields and strains, for 1 phase, in our DFT code (93 atoms): 3,192 s on 16 vCPUs (AMD EPYC).", "HSE06 relaxations and responses to fields and strains, for 1 phase, in our DFT code (93 atoms): 396 s on one H100."]}